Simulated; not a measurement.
{"formula": "CsB3O5", "space_group": "P2_12_12_1", "property": "dielectric response", "method": {"name": "r²SCAN perturbation theory, at 0 K", "program": "dft", "known_error": "In our tests against measurements, in r²SCAN, electronic permittivities of main-group and closed-shell compounds were typically 4% too high (65 crystals), and static ones under 20 were 4% off (85, mostly measured at room temperature)."}, "notes": ["The indices and the reflectance, at normal incidence, hold well below the gap and above the vibrations, and the polarisability is by Clausius and Mossotti's relation. A single permittivity is a mean over directions, and the single index and the reflectance follow from the mean electronic permittivity. The principal indices are listed lowest first, and the birefringence is their spread.", "Tensors have x along a and y in the plane of a and b, and a Born tensor is that of the atom at its site's listed position, with a row for each direction of the field. An element's sites are numbered in the structure's order.", "The listed frequencies are harmonic, at Γ and transverse, with each degenerate set given once. Stability away from Γ wasn't calculated.", "The static permittivity is for a cell that keeps its shape, so it leaves out any part from a piezoelectric strain.", "The remaining notes are on the crystal's structure and ground state.", "The gap in r²SCAN is typically 20 to 30% too narrow, by our tests."], "values": {"static_permittivity": 5.84, "electronic_permittivity": 2.44, "ionic_permittivity": 3.4, "refractive_index": 1.56, "principal_refractive_indices": [1.543, 1.557, 1.586], "birefringence": 0.043, "reflectance_below_the_gap": 0.048, "electronic_polarisability_Å3_per_formula_unit": 9.53, "static_permittivity_tensor": [[5.29, 0, 0], [0, 6.02, 0], [0, 0, 6.2]], "electronic_permittivity_tensor": [[2.42, 0, 0], [0, 2.52, 0], [0, 0, 2.38]], "born_charges_e": [{"site": "Cs", "mean": 1.34, "tensor": [[1.43, -0.05, 0.01], [-0.02, 1.35, 0.02], [0.05, 0.04, 1.25]]}, {"site": "B1", "mean": 2.11, "tensor": [[1.8, 0.05, -0.82], [0.37, 2.74, -0.27], [-0.96, -0.19, 1.79]]}, {"site": "B2", "mean": 2.49, "tensor": [[2.29, 0.34, 0.17], [-0.05, 2.79, -0.29], [0.27, -0.14, 2.4]]}, {"site": "B3", "mean": 1.97, "tensor": [[1.87, 0.14, 1.08], [-0.08, 2.3, 0.1], [1.12, 0.22, 1.72]]}, {"site": "O1", "mean": -1.59, "tensor": [[-1.22, -0.06, 0.26], [-0.29, -2.33, 0.14], [0.32, 0.19, -1.22]]}, {"site": "O2", "mean": -1.62, "tensor": [[-1.74, -0.01, -0.93], [0.04, -1.39, 0], [-0.94, -0.07, -1.74]]}, {"site": "O3", "mean": -1.5, "tensor": [[-1.6, 0.11, 0.83], [0.21, -1.42, -0.11], [0.91, -0.1, -1.48]]}, {"site": "O4", "mean": -1.68, "tensor": [[-1.4, -0.22, 0.09], [-0.22, -2.18, 0.75], [0.12, 0.7, -1.46]]}, {"site": "O5", "mean": -1.52, "tensor": [[-1.42, -0.44, 0.48], [-0.3, -1.85, 0.37], [0.4, 0.35, -1.27]]}], "infrared_active_frequencies_cm-1": [46, 49, 58, 62, 64, 68, 76, 79, 80, 101, 110, 115, 140, 143, 148, 161, 186, 202, 209, 251, 286, 303, 328, 330, 359, 360, 381, 414, 424, 444, 447, 485, 490, 542, 544, 560, 574, 585, 639, 646, 664, 670, 693, 711, 714, 717, 739, 754, 761, 762, 772, 828, 834, 862, 910, 933, 935, 956, 966, 967, 1033, 1073, 1079, 1094, 1097, 1111, 1264, 1274, 1278, 1338, 1344, 1348, 1381, 1381, 1415, 1471, 1480, 1521], "permittivity_that_each_adds": [0.04, 0.03, 0.2, 0.0, 0.78, 0.51, 0.0, 0.46, 0.23, 0.2, 0.02, 0.0, 0.02, 0.01, 0.0, 0.0, 0.0, 0.0, 0.01, 0.0, 0.0, 0.0, 0.0, 0.0, 0.0, 0.0, 0.0, 0.0, 0.0, 0.0, 0.0, 0.0, 0.0, 0.01, 0.01, 0.0, 0.0, 0.0, 0.0, 0.0, 0.0, 0.0, 0.0, 0.01, 0.0, 0.01, 0.0, 0.0, 0.02, 0.01, 0.0, 0.0, 0.0, 0.03, 0.13, 0.04, 0.11, 0.03, 0.08, 0.05, 0.01, 0.0, 0.0, 0.02, 0.02, 0.0, 0.05, 0.05, 0.01, 0.02, 0.01, 0.05, 0.01, 0.02, 0.01, 0.0, 0.03, 0.0], "other_optical_frequencies_cm-1": [30, 46, 58, 70, 93, 139, 159, 271, 292, 380, 396, 483, 532, 571, 662, 701, 726, 758, 881, 930, 962, 993, 1087, 1254, 1364, 1368, 1418], "highest_polar_longitudinal_frequency_cm-1": 1532}, "measured": ["Measured: size of the birefringence 0.059 (single crystal, approximate).", "Measured: size of the birefringence 0.0587 (single crystal, at 1064 nm)."], "structure": {"cell": {"a": 6.047, "b": 8.48, "c": 9.599}, "sites": [["Cs", "4a", 0.0072, 0.2359, 0.1326], ["B", "4a", 0.0306, 0.9255, 0.8038], ["B", "4a", 0.071, 0.1472, 0.6445], ["B", "4a", 0.2364, 0.6275, 0.033], ["O", "4a", 0.0447, 0.7697, 0.7745], ["O", "4a", 0.0891, 0.5619, 0.944], ["O", "4a", 0.1277, 0.4804, 0.6026], ["O", "4a", 0.1682, 0.03, 0.7387], ["O", "4a", 0.2502, 0.2159, 0.5608]], "relaxed_in": "r²SCAN", "starting_structure": "a measured one from the Crystallography Open Database"}, "ground_state": {"method": "r²SCAN", "program": "dft", "energy_above_hull_meV_per_atom": 0, "magnetic_order": "none"}, "notes_on_the_results": {"notes": ["Of the 3.40 that the ions add to the mean permittivity, 0.78 comes from the vibration at 64 cm⁻¹ (kinetic energy 55% Cs, 33% O and 12% B), 0.51 from that at 68 cm⁻¹ (66% Cs and 25% O) and 0.46 from that at 79 cm⁻¹ (55% O, 31% Cs and 14% B). The lowest vibration that adds 0.1 or more is at 58 cm⁻¹ (89% Cs), and adds 0.20. The polar vibrations' mean frequency, weighted by what each adds and taken over inverse squares, is 82 cm⁻¹.", "The lowest optical vibration's kinetic energy is 81% Cs and 15% O, and the highest one's 68% B and 32% O."]}, "run_times": {"this_property": ["r²SCAN DFPT Γ-point phonons, permittivity and Born charges with their ground state (36 atoms, 24 k-points, further k-points of its own for the field's response): 73 s on 16 vCPUs (AMD EPYC)."]}}